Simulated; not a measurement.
{"formula": "AgCO2N3", "space_group": "Pbcm", "property": "effective masses", "method": {"name": "r²SCAN without spin–orbit coupling or phonons, as the bare bands' conductivity masses, averaged over each edge's carriers at 300 K", "program": "The DFT code and BoltzTraP2 26.3.1", "known_error": "We have no test on bands as narrow as its holes', whose masses depend strongly on the functional, and whose real carriers often hop as small polarons, while in our tests the electrons' masses of 12 semiconductors were 8% off HSE06's."}, "notes": ["A carrier's mass is the harmonic mean over directions.", "The distance to the next band is the least at one k-point, among the states within 0.1 eV of the edge.", "Coordinates of k are in the reciprocal axes of the conventional cell.", "The remaining notes are on the crystal's structure and ground state.", "r²SCAN puts Cu's and Ag's filled d levels too high, so such a compound's gap is typically 0.6 to 1.1 eV too narrow, and can close."], "values": {"electron_mass_mₑ": 2.5, "electron_masses_by_direction_mₑ": {"along b": 1.2, "along a": 4.3, "along c": 8.4}, "electron_density_of_states_mass_mₑ": 3.6, "effective_density_of_conduction_states_at_300_K_per_cm3": 1.7e+20, "conduction_bottom_at": "Γ", "distance_to_the_next_conduction_band_eV": 0.15, "hole_mass_mₑ": 5.2, "hole_masses_by_direction_mₑ": {"along c": 2.3, "along a": 10, "along b": 18}, "hole_density_of_states_mass_mₑ": 6.7, "effective_density_of_valence_states_at_300_K_per_cm3": 4.4e+20, "valence_top_at": "zone-boundary point k = (0.5, 0, 0)", "distance_to_the_next_valence_band_eV": 0.0}, "structure": {"cell": {"a": 5.536, "b": 12.339, "c": 5.661}, "sites": [["Ag", "4d", 0.0217, 0.2125, 0.25], ["C", "4d", 0.1734, 0.47, 0.25], ["O", "4d", 0.3861, 0.0217, 0.25], ["O", "4d", 0.5184, 0.6929, 0.25], ["N", "4d", 0.1091, 0.3804, 0.25], ["N", "4d", 0.2229, 0.5736, 0.25], ["N", "4d", 0.4657, 0.596, 0.25]], "relaxed_in": "r²SCAN", "starting_structure": "a calculated one from the Materials Project"}, "ground_state": {"method": "r²SCAN", "program": "dft", "energy_above_hull_meV_per_atom": 770, "magnetic_order": "none"}, "run_times": {"this_property": ["r²SCAN single point with band energies, 6 runs (28 atoms, 24 k-points): from 8 s (bands at 36 k-points) to 50 s (bands at 246 k-points) on 16 vCPUs (AMD EPYC), summing to 3.1 min.", "r²SCAN single point with band energies (28 atoms, 24 k-points, bands at 1 k-point): 13 s on 4 vCPUs (AMD EPYC).", "BoltzTraP2, band interpolation and Boltzmann transport (28 atoms, 8 bands, 569 irreducible k-points): 18 s on 4 vCPUs (AMD EPYC).", "Together these used 52 vCPU-minutes."]}}